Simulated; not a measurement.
{"material": "amorphous SiO₂/largely crystalline HfO₂ with an oxide layer of 50% Dy and 50% Ra, at 3.6×10¹⁴ cations/cm²", "family": "thinner and thicker dipole layers between amorphous silica and largely crystalline hafnia", "design": {"dopant": "Ra", "codopant": "Dy", "share": 50, "cations": 4}, "added_cations_1e14_per_cm2": {"Dy": 1.81, "Ra": 1.81}, "method": "Learned potentials made this structure. NEP89 quenched the two films, and PET-MAD relaxed them, and then, with every mass set to 25 u, melted the middle of the stack at 5000 K, held it at 3200 K for 4.5 ps, cooled it to 1400 K in 9 ps and then to 100 K, and relaxed it. r²SCAN in our DFT code at 500 eV (PAW, Γ point, dipole correction) then relaxed it for up to 12 steps, towards 0.12 eV/Å. Atoms tagged 0 stayed where the potentials put them, and those tagged 2 moved as one body. The undoped stacks' and crystalline oxides' values were calculated beforehand in our DFT code, with the same PAW files. A threshold shift is the vacuum step of a blank, which is the same stack with a layer of HfO₂, less this stack's. The learned potential is poor for open 4f shells, so it melted Y in place of Dy, and only the DFT relaxation tells the two apart. There Dy is trivalent, with its 4f electrons held in the core, so their levels are left out of the gap. The blank's layer has as many cations as this one. What HSE06 adds to the blank is taken from a blank with eight. No cell was tested for whether bonds still join the silica to the hafnia.", "check_against_measurements": "At this dose the method failed its check. With La, Al and Y, mean shifts from the blank were 0.165 V off, where predicting no shift gives 0.166, though the three came out in the measured order. From the stack with no layer, which wasn't the check's zero, they were 0.05 V off. The measured values were interpolated or scaled from other doses, and the other elements and quantities are unchecked at this one. Measured with Dy alone, in other stacks: about −0.25 V from a 1 nm cap, of which an unknown share reached the interface (Van Elshocht et al., Journal of Vacuum Science and Technology B 27, 209, 2009). No measured shift was compared for Ra.", "limits": "There is no silicon channel, gate metal or fixed charge, and the layer was put at the interface by hand. The potentials have no explicit long-range electrostatics. PET-MAD's energies favour large dipoles more than r²SCAN's do, so it probably exaggerates differences between layers. The slab's free faces can set its gap. The melt's height is fixed by an assumed volume for each oxide, which the added thickness mostly repeats.", "note": "This is one small glass. Its step scatters from glass to glass by 0.6 to 1.2 V, depending on the layer, so only the mean of many is a prediction. A state's shares are as our DFT code divides it among the atoms, and another division would give other shares.", "caution": "Some of these results are doubtful; see the notes after them.", "zero_of_the_shifts": "The blank only adds HfO₂ to HfO₂, which should shift nothing, yet its vacuum step lies 0.21 ± 0.05 V from that of the stack with no layer, for an unknown cause. So the zero of these shifts is unsure by about that much, and those from the blank were mostly more negative than the measured ones.", "threshold_shift_of_all_cells_V": {"mean": -0.518, "standard_error": 0.079, "cells": 128, "mean_from_the_stack_with_no_layer": -0.305}, "r2SCAN": {"vacuum_step_hafnia_less_silica_eV": -0.685, "slab_gap_eV": 4.339, "highest_filled_state_shares": {"Si": 0.0, "O": 0.95, "Hf": 0.05, "Ra": 0.0, "Dy": 0.0}, "lowest_empty_state_shares": {"Si": 0.16, "O": 0.65, "Hf": 0.1, "Ra": 0.03, "Dy": 0.06}, "threshold_shift_V": -0.649, "largest_force_left_eV_per_angstrom": 0.097, "dopants": {"Dy": {"effective_coordination_number": 4.35, "oxygen_bond_angstrom": 2.247, "share_of_its_oxygens_on_Si": 0.5, "share_of_its_oxygens_on_Hf": 0.6}, "Ra": {"effective_coordination_number": 5.96, "oxygen_bond_angstrom": 2.836, "share_of_its_oxygens_on_Si": 0.29, "share_of_its_oxygens_on_Hf": 0.79}}, "Si_O_Si_bridges": 42, "oxygens_on_one_Si": 11, "O_O_bonds": 0}, "structure_from_the_learned_potentials": {"cell_angstrom": [10.5, 10.5, 28.0], "elements": "Si O O Si Si O O O O Si O O O Si O Si O Si O O O O Si O Si Si Si Si O O Si O O O Si Si Si Si O O O O Si O O O Si O O O O O O O O Si O O O O O O O O O Si O Si O Si O Si O O O Hf O O Hf O Hf Hf Hf O O Hf Hf O Hf O O O Hf O Hf O O O O O Hf Hf O O Hf O Hf O O O O O O Hf Hf O O Hf O O O O O Hf O Hf O O O Hf O Hf O O O Hf Hf O O Hf O O O O Ra O Ra O Dy O Dy O O", "tags": "011110101110101011011100011100110011010010000101001111111101111000100001212211212121211222211211112122212211112111122122121122222212211212112121111111111", "positions_angstrom": [[6.169, 8.598, 8.444], [0.593, 10.064, 12.134], [9.47, 2.958, 9.982], [9.678, 9.196, 12.07], [4.836, 3.914, 13.05], [3.147, 6.063, 6.684], [0.426, 6.583, 11.013], [7.966, 6.501, 5.941], [5.537, 8.104, 9.813], [7.282, 5.871, 12.902], [9.733, 3.426, 14.588], [3.481, 0.656, 8.104], [3.707, 5.024, 13.532], [1.668, 5.991, 7.375], [6.335, 9.027, 12.22], [1.436, 3.488, 6.075], [2.296, 7.21, 12.973], [0.962, 1.145, 12.55], [7.749, 8.847, 8.635], [0.328, 3.22, 17.361], [5.101, 0.94, 10.137], [2.314, 8.443, 10.682], [9.06, 3.06, 6.421], [9.16, 4.525, 7.066], [2.323, 1.757, 8.292], [8.86, 1.874, 11.152], [2.403, 5.593, 12.75], [1.196, 7.598, 9.912], [2.502, 4.258, 5.062], [5.231, 5.897, 5.284], [9.096, 8.147, 9.165], [4.426, 3.276, 11.604], [0.892, 1.212, 8.814], [1.892, 6.64, 8.854], [5.837, 7.775, 11.344], [0.364, 4.474, 14.859], [6.396, 6.218, 6.428], [3.168, 8.344, 12.059], [6.425, 4.864, 7.366], [9.197, 1.808, 7.454], [6.306, 4.575, 13.224], [5.918, 7.503, 7.284], [6.14, 3.351, 6.789], [2.119, 2.193, 6.74], [5.834, 2.175, 7.858], [2.848, 2.917, 9.371], [3.899, 4.96, 5.712], [4.392, 7.285, 11.863], [10.445, 3.09, 5.481], [4.702, 3.563, 6.04], [9.979, 7.868, 13.094], [2.097, 1.964, 11.684], [8.851, 5.496, 12.599], [7.415, 1.905, 11.813], [0.01, 5.515, 16.021], [2.894, 3.181, 10.955], [2.322, 4.675, 11.407], [9.137, 0.65, 10.019], [7.493, 2.953, 5.906], [0.772, 5.374, 13.359], [8.985, 8.36, 10.824], [0.184, 8.593, 9.115], [1.534, 1.242, 14.092], [9.209, 6.753, 8.272], [0.376, 6.528, 6.454], [5.028, 0.92, 8.523], [6.801, 6.488, 11.491], [9.854, 1.72, 8.937], [5.696, 10.062, 8.023], [9.309, 6.097, 6.824], [1.32, 4.409, 7.435], [10.176, 6.391, 12.432], [7.322, 10.077, 21.12], [8.876, 9.802, 15.357], [2.069, 2.341, 22.886], [5.573, 3.713, 21.41], [4.249, 8.659, 16.987], [10.033, 1.881, 12.332], [3.824, 6.296, 22.513], [2.076, 8.509, 19.256], [2.072, 3.711, 21.412], [5.56, 10.178, 16.781], [9.072, 8.963, 21.413], [5.369, 0.982, 18.354], [5.575, 5.151, 22.936], [7.273, 2.12, 18.679], [0.366, 7.573, 18.83], [7.321, 7.551, 20.929], [0.324, 6.298, 22.513], [0.32, 7.55, 20.928], [9.072, 7.592, 22.886], [3.522, 3.214, 16.995], [3.054, 2.194, 15.21], [5.574, 10.401, 22.936], [1.898, 4.602, 17.501], [2.907, 6.292, 17.533], [5.456, 6.357, 18.675], [5.54, 8.846, 19.339], [2.069, 7.591, 22.888], [9.002, 3.444, 19.269], [2.072, 8.962, 21.414], [7.324, 6.298, 22.512], [3.817, 7.55, 20.93], [7.126, 8.735, 17.185], [0.322, 1.048, 22.51], [0.322, 10.076, 21.122], [0.26, 1.777, 18.76], [0.018, 8.511, 17.158], [8.961, 0.782, 19.047], [6.089, 10.165, 14.772], [0.318, 2.3, 20.926], [7.451, 0.818, 16.981], [9.023, 8.514, 19.243], [9.265, 4.618, 17.606], [7.071, 7.534, 18.847], [9.072, 10.401, 22.936], [3.816, 2.3, 20.927], [7.508, 8.988, 14.171], [0.324, 4.827, 21.123], [2.073, 10.4, 22.937], [2.11, 1.052, 18.747], [5.57, 2.343, 22.882], [0.365, 5.637, 18.554], [3.911, 7.68, 18.704], [2.075, 5.15, 22.938], [3.823, 1.049, 22.511], [9.07, 2.343, 22.882], [3.823, 4.826, 21.123], [5.57, 7.592, 22.884], [9.073, 3.714, 21.41], [7.798, 3.316, 16.965], [7.323, 1.049, 22.509], [3.822, 10.076, 21.123], [10.343, 0.773, 16.919], [2.265, 3.689, 19.253], [5.572, 8.964, 21.412], [3.779, 2.164, 18.824], [7.318, 2.302, 20.926], [5.628, 3.354, 19.214], [8.946, 9.818, 17.484], [9.074, 5.151, 22.936], [8.016, 6.103, 17.805], [7.323, 4.828, 21.12], [1.866, 3.968, 15.243], [5.711, 5.082, 16.547], [3.561, 9.728, 12.704], [1.903, 9.151, 15.497], [3.76, 0.625, 16.035], [5.572, 0.636, 12.111], [4.661, 2.649, 14.064], [8.958, 1.623, 15.47], [7.172, 6.926, 14.124], [8.56, 10.042, 12.813]]}, "structure_after_r2SCAN": {"cell_angstrom": [10.5, 10.5, 28.0], "elements": "Si O O Si Si O O O O Si O O O Si O Si O Si O O O O Si O Si Si Si Si O O Si O O O Si Si Si Si O O O O Si O O O Si O O O O O O O O Si O O O O O O O O O Si O Si O Si O Si O O O Hf O O Hf O Hf Hf Hf O O Hf Hf O Hf O O O Hf O Hf O O O O O Hf Hf O O Hf O Hf O O O O O O Hf Hf O O Hf O O O O O Hf O Hf O O O Hf O Hf O O O Hf Hf O O Hf O O O O Ra O Ra O Dy O Dy O O", "tags": "011110101110101011011100011100110011010010000101001111111101111000100001212211212121211222211211112122212211112111122122121122222212211212112121111111111", "positions_angstrom": [[6.169, 8.598, 8.444], [0.54, 10.022, 12.033], [9.426, 2.957, 9.953], [9.624, 9.172, 12.041], [4.798, 3.874, 12.942], [3.147, 6.063, 6.684], [0.397, 6.585, 10.951], [7.966, 6.501, 5.941], [5.47, 8.079, 9.765], [7.238, 5.799, 12.783], [9.576, 3.345, 14.383], [3.481, 0.656, 8.104], [3.674, 4.976, 13.473], [1.668, 5.991, 7.375], [6.315, 8.941, 12.139], [1.436, 3.488, 6.075], [2.256, 7.17, 12.947], [0.921, 1.094, 12.451], [7.749, 8.847, 8.635], [0.176, 3.109, 17.123], [5.086, 0.93, 10.133], [2.306, 8.43, 10.664], [9.06, 3.06, 6.421], [9.16, 4.525, 7.066], [2.323, 1.757, 8.292], [8.808, 1.857, 11.107], [2.348, 5.553, 12.715], [1.18, 7.611, 9.888], [2.502, 4.258, 5.062], [5.231, 5.897, 5.284], [9.097, 8.147, 9.151], [4.389, 3.317, 11.478], [0.892, 1.212, 8.814], [1.892, 6.64, 8.854], [5.787, 7.698, 11.278], [0.22, 4.367, 14.672], [6.396, 6.218, 6.428], [3.146, 8.293, 12.044], [6.425, 4.864, 7.366], [9.197, 1.808, 7.454], [6.277, 4.501, 13.128], [5.918, 7.503, 7.284], [6.14, 3.351, 6.789], [2.119, 2.193, 6.74], [5.834, 2.175, 7.858], [2.826, 2.944, 9.319], [3.899, 4.96, 5.712], [4.355, 7.219, 11.83], [10.445, 3.09, 5.481], [4.702, 3.563, 6.04], [9.932, 7.837, 13.048], [2.084, 1.924, 11.617], [8.81, 5.464, 12.473], [7.373, 1.891, 11.783], [-0.138, 5.395, 15.841], [2.847, 3.175, 10.906], [2.24, 4.639, 11.372], [9.105, 0.64, 9.972], [7.493, 2.953, 5.906], [0.699, 5.354, 13.267], [8.966, 8.319, 10.792], [0.175, 8.61, 9.082], [1.46, 1.15, 13.988], [9.209, 6.753, 8.272], [0.376, 6.528, 6.454], [5.028, 0.92, 8.523], [6.739, 6.4, 11.368], [9.854, 1.72, 8.937], [5.696, 10.062, 8.023], [9.309, 6.097, 6.824], [1.32, 4.409, 7.435], [10.126, 6.376, 12.353], [7.16, 9.925, 20.89], [8.802, 9.731, 15.203], [1.906, 2.189, 22.656], [5.41, 3.561, 21.18], [4.092, 8.563, 16.756], [10.009, 1.842, 12.241], [3.662, 6.144, 22.283], [1.917, 8.38, 19.042], [1.91, 3.559, 21.182], [5.418, 10.065, 16.61], [8.909, 8.811, 21.183], [5.223, 0.852, 18.188], [5.412, 4.999, 22.706], [7.125, 1.988, 18.476], [0.223, 7.43, 18.606], [7.158, 7.399, 20.699], [0.162, 6.146, 22.283], [0.157, 7.398, 20.698], [8.909, 7.44, 22.656], [3.376, 3.134, 16.795], [2.982, 2.12, 15.031], [5.411, 10.249, 22.706], [1.731, 4.495, 17.295], [2.689, 6.209, 17.32], [5.283, 6.256, 18.426], [5.4, 8.728, 19.091], [1.907, 7.439, 22.658], [8.847, 3.318, 19.046], [1.909, 8.81, 21.184], [7.161, 6.146, 22.282], [3.654, 7.398, 20.7], [6.998, 8.592, 16.916], [0.16, 0.896, 22.28], [0.16, 9.924, 20.892], [0.113, 1.679, 18.542], [-0.129, 8.385, 16.958], [8.826, 0.657, 18.869], [6.019, 10.139, 14.594], [0.156, 2.147, 20.696], [7.3, 0.676, 16.824], [8.868, 8.365, 19.023], [9.096, 4.492, 17.384], [6.914, 7.391, 18.605], [8.91, 10.249, 22.706], [3.653, 2.147, 20.697], [7.423, 8.899, 14.092], [0.161, 4.675, 20.893], [1.91, 10.248, 22.707], [1.963, 0.944, 18.518], [5.407, 2.191, 22.652], [0.182, 5.494, 18.355], [3.752, 7.566, 18.457], [1.912, 4.998, 22.708], [3.66, 0.897, 22.281], [8.907, 2.191, 22.652], [3.66, 4.674, 20.893], [5.407, 7.44, 22.654], [8.91, 3.561, 21.18], [7.676, 3.151, 16.732], [7.16, 0.897, 22.279], [3.659, 9.923, 20.893], [10.188, 0.678, 16.742], [2.087, 3.554, 19.036], [5.409, 8.811, 21.182], [3.63, 2.045, 18.597], [7.155, 2.15, 20.696], [5.48, 3.229, 18.984], [8.82, 9.693, 17.294], [8.911, 4.999, 22.706], [7.83, 5.955, 17.555], [7.161, 4.676, 20.89], [1.723, 3.848, 15.026], [5.556, 4.906, 16.33], [3.559, 9.674, 12.675], [1.748, 9.121, 15.348], [3.698, 0.58, 15.872], [5.569, 0.555, 12.124], [4.617, 2.57, 13.907], [8.786, 1.539, 15.312], [7.113, 6.839, 14.005], [8.49, 10.018, 12.748]]}, "notes_on_the_results": {"known_limit": "Where our DFT code holds a lanthanide's 4f shell in the core, it uses pslibrary's PAW files with an added f projector. That projector was set by agreement with VASP, so a repeat in VASP isn't wholly independent. "}, "run_times": ["melt and quench of 2 cells with the learned potential PET-MAD, 64 runs (153 atoms): 2,595 to 5,361 s each on 4 vCPUs (AMD EPYC, Intel Xeon).", "r²SCAN relaxation in our DFT code, 128 runs (153 atoms): 208 to 2,687 s each on 16 vCPUs (AMD EPYC, Intel Xeon).", "HSE06 single point in our DFT code, 4 runs (153 atoms): 413 to 945 s each on 16 vCPUs (AMD EPYC, Intel Xeon)."]}